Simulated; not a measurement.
{"material": "WC on InP(001)", "family": "semiconductors under one contact", "design": {"semiconductor": "InP", "face": "(001)", "contact": "WC"}, "name": "WC on InP(001)", "semiconductor": "InP", "semiconductor_face": "(001)", "contact": "WC", "contact_structure": "WC type", "contact_space_group": "P-6m2", "spin": "none, so any magnetic order is left out", "terminating_element": null, "segregated_element": null, "method": "Periodic cells of alternating semiconductor and contact, each with two interfaces and its own orientation of the contact, which takes the strain. The learned potential PET-MAD chose each cell's endings and arrangement. Our DFT code then relaxed all but the semiconductor's middle in r²SCAN (PAW, 480 eV). A barrier joins r²SCAN's Fermi level to the bulk's HSE06 band edges through the electrostatic potential in that middle, with spin–orbit coupling in the valence edge. It and the interface energy are means of the cell's two interfaces. The interface energy is against the bulk semiconductor and the strained contact, whose strain energy is the learned potential's, at the chemical potentials given, which are in the middle of any range that is left free, and against the pure element for any added atoms. That with no reservoir has each cell at the potentials that favour it least, of those that the two crystals allow. A relaxation has settled once its forces are under 0.12 eV/Å and the next step promises under 0.03 eV, or once they are under 0.35 eV/Å and two steps have gained under 0.03 eV.", "check_against_measurements": {"summary": "The calculated electron barriers were compared with 84 published values, for cleanly laid metals and a few silicides on 16 semiconductors, and their difference between two semiconductors under one contact was 0.42 eV off (root mean square), or 0.38 eV without two partly finished cases. Diamond, SiC, GaN and ZnO were then set aside, as their barriers had been 0.6 to 1.2 eV off in separate checks of changing the contact, and on the other eleven it was 0.30 eV off, against 0.58 eV for predicting none, with barriers that were 0.16 eV too low on average, and nearly 0.4 eV on ZnS, ZnTe and CdTe. The difference between two contacts on one III–V crystal was worse than predicting none, and so was that between two nitrides or other such compounds on Si or Ge. On Ge, counting a later comparison, six of the seven contacts that were calculated under 0.35 eV measure 0.49 to 0.60. The ordered alloys, InAs, GaSb, AlSb, AlP, BP, BAs, BeTe, CdSe, the polar faces of CdS, compound contacts on any of these but Si and Ge, hole barriers, interface energies and the effect of changing the face are unchecked.", "properties": {"electron barrier": {"bar": "missed, with an error in a change of 0.42 eV, against a bar of 0.40 and 1.50 for predicting no change, once two partly finished cases are counted", "least_change_taken_as_resolved": "0.45 eV"}}, "failed": {"a barrier's change between two contacts on one III–V crystal": "an error in a change of 0.22 eV, against a bar of 0.40 and 0.17 for predicting no change", "a barrier's change between two nitrides or other such compounds on Si or Ge": "an error in a change of 0.36 eV, against a bar of 0.40 and 0.26 for predicting no change"}}, "notes": ["every interface is clean and at 0 K; the search lets the outer 3 to 4 Å of each crystal mix, which for a reactive metal can take up most or all of the contact, as that may be only 11 Å thick", "the search is short and can miss the lowest arrangement, and the barriers have no image lowering or band bending", "the k-mesh is shifted to leave out the zone's centre, so states at a band's very edge aren't sampled; a negative barrier means that the Fermi level lies in the band, and its size is rough", "VASP supplied the band edges' small steps from the k-mesh to the true extrema, and the spin–orbit shift"], "caution": "Some of these results are doubtful; see the notes after them.", "electron_barrier_eV": 0.54, "hole_barrier_eV": 0.79, "hse06_band_gap_eV": 1.34, "interface_energy_J_per_m2": 2.18, "interface_energy_with_no_reservoir_J_per_m2": 2.57, "values_are": "means over the cells", "cells_without_a_result": 0, "barrier_standard_error_eV": 0.15, "barrier_standard_error_is": "from the difference between a cell's two interfaces", "chemical_potentials_against_the_elements_eV": {"In": -0.38, "P": -0.38, "W": -0.23, "C": -0.23}, "cells": [{"contact_face": "(0001)", "contact_strains_percent": [1.4, -2.5], "area_angstrom2": 87.1, "formula": "C48In43P49W60", "electron_barrier_eV": 0.46, "hole_barrier_eV": 0.88, "interface_energy_J_per_m2": 2.04, "rough_electron_barriers_at_the_semiconductors_upper_and_lower_faces_from_the_field_in_its_middle_eV": [0.76, 0.15], "k_mesh": [6, 2, 1], "largest_force_eV_per_angstrom": 0.131, "relaxation_settled": true, "thickest_mixed_layer_angstrom": 0.0, "contact_atoms": 108, "contact_atoms_over_3.6_angstrom_from_the_semiconductors": 70, "structure_from_the_learned_potential": {"lattice_angstrom": [[4.174, 4.174, 0.0], [-12.523, 8.349, 0.0], [-6.19, 3.611, 39.812]], "species": ["W", "W", "W", "W", "W", "W", "W", "W", "W", "W", "W", "W", "C", "C", "C", "C", "C", "C", "C", "C", "C", "C", "C", "C", "W", "W", "W", "W", "W", "W", "W", "W", "W", "W", "W", "W", "P", "P", "P", "P", "P", "P", "P", "In", "In", "In", "In", "In", "P", "P", "P", "P", "P", "In", "In", "In", "In", "In", "P", "P", "P", "P", "P", "In", "In", "In", "In", "In", "P", "P", "P", "P", "P", "In", "In", "In", "In", "In", "P", "P", "P", "P", "P", "In", "In", "In", "In", "In", "P", "P", "P", "P", "P", "In", "In", "In", "In", "In", "P", "P", "P", "P", "P", "In", "In", "In", "In", "In", "P", "P", "P", "P", "P", "In", "In", "In", "In", "In", "In", "In", "In", "P", "P", "P", "P", "P", "P", "P", "W", "W", "W", "W", "W", "W", "W", "W", "W", "W", "W", "W", "C", "C", "C", "C", "C", "C", "C", "C", "C", "C", "C", "C", "W", "W", "W", "W", "W", "W", "W", "W", "W", "W", "W", "W", "C", "C", "C", "C", "C", "C", "C", "C", "C", "C", "C", "C", "W", "W", "W", "W", "W", "W", "W", "W", "W", "W", "W", "W", "C", "C", "C", "C", "C", "C", "C", "C", "C", "C", "C", "C"], "cartesian_positions_angstrom": [[-3.489, 3.02, -16.528], [1.383, 4.412, -16.525], [-4.186, 5.797, -16.521], [-1.395, 5.107, -16.522], [-6.971, 6.486, -16.515], [-7.661, 9.276, -16.513], [-2.1, 7.881, -16.514], [-9.748, 7.189, -16.506], [-0.699, 2.326, -16.514], [-8.353, 12.065, -16.508], [-10.444, 9.971, -16.509], [-4.876, 8.573, -16.507], [-2.322, 1.86, -15.127], [-3.009, 4.633, -15.124], [-5.815, 5.324, -15.107], [-6.488, 8.084, -15.107], [2.546, 3.236, -15.116], [-7.192, 10.906, -15.088], [-0.923, 6.728, -15.09], [-9.29, 8.822, -15.08], [-0.223, 3.95, -15.088], [-4.402, 10.187, -15.076], [-3.712, 7.393, -15.075], [0.462, 1.17, -15.074], [1.414, 4.418, -13.726], [-4.189, 5.739, -13.7], [-7.625, 9.26, -13.701], [-3.443, 3.031, -13.7], [-1.41, 5.121, -13.678], [-6.945, 6.471, -13.671], [-2.078, 7.903, -13.65], [-8.406, 12.088, -13.661], [-0.756, 2.368, -13.65], [-9.747, 7.203, -13.631], [-4.9, 8.53, -13.636], [-10.454, 10.025, -13.648], [-7.293, 10.85, -11.97], [-0.824, 6.749, -11.94], [-9.116, 8.854, -11.928], [-0.136, 4.051, -11.929], [-3.719, 7.255, -11.91], [-4.425, 10.135, -11.904], [0.321, 1.165, -11.893], [-2.265, 2.163, -11.041], [-6.076, 6.117, -10.882], [2.128, 2.003, -10.217], [-2.234, 6.34, -9.854], [-6.047, 10.41, -9.81], [2.099, 4.307, -9.105], [-2.168, 3.986, -8.987], [-6.248, 8.094, -8.904], [-6.245, 4.432, -8.81], [-10.413, 8.396, -8.565], [-0.13, 0.041, -7.364], [-4.194, 8.344, -7.377], [-8.232, 8.338, -7.278], [0.003, 4.158, -7.54], [-4.153, 4.155, -7.356], [-0.012, 2.142, -5.94], [-8.352, 6.229, -5.876], [-8.347, 10.468, -5.9], [-0.011, 6.203, -5.959], [-4.147, 6.257, -5.908], [-6.262, 10.436, -4.428], [-2.087, 6.262, -4.428], [-6.262, 6.262, -4.428], [2.087, 2.087, -4.428], [-2.087, 2.087, -4.428], [-10.436, 8.349, -2.952], [-6.262, 4.174, -2.952], [-6.262, 8.349, -2.952], [2.087, 4.174, -2.952], [-2.087, 4.174, -2.952], [-4.174, 8.349, -1.476], [0.0, 4.174, -1.476], [-4.174, 4.174, -1.476], [-8.349, 8.349, -1.476], [0.0, 0.0, -1.476], [-8.349, 6.262, 0.0], [0.0, 6.262, 0.0], [-4.174, 6.262, 0.0], [-8.349, 10.436, 0.0], [0.0, 2.087, 0.0], [-2.087, 6.262, 1.476], [2.087, 2.087, 1.476], [-2.087, 2.087, 1.476], [-6.262, 6.262, 1.476], [-6.262, 10.436, 1.476], [-6.262, 4.174, 2.952], [2.087, 4.174, 2.952], [-2.087, 4.174, 2.952], [-6.262, 8.349, 2.952], [-10.436, 8.349, 2.952], [0.0, 4.174, 4.428], [-8.349, 8.349, 4.428], [0.0, 0.0, 4.428], [-4.174, 4.174, 4.428], [-4.174, 8.349, 4.428], [0.012, 6.245, 5.87], [-8.332, 10.449, 5.918], [-0.001, 2.09, 5.944], [-4.151, 6.262, 5.907], [-8.394, 6.262, 5.887], [2.121, 2.119, 7.409], [-6.298, 6.189, 7.313], [-6.259, 10.471, 7.432], [-2.14, 2.061, 7.405], [-2.027, 6.222, 7.385], [-6.288, 8.281, 8.771], [-6.157, 4.152, 8.83], [-2.209, 4.146, 8.867], [2.137, 4.19, 8.968], [-10.494, 8.404, 8.959], [-4.144, 7.844, 10.11], [-0.078, 3.94, 10.258], [-8.332, 8.695, 10.253], [-0.034, 0.987, 10.36], [-4.196, 4.974, 10.414], [-0.852, 6.188, 12.103], [-4.161, 9.636, 12.229], [-7.306, 10.405, 12.239], [1.887, 5.39, 12.921], [-3.009, 4.164, 12.933], [-9.208, 8.196, 12.936], [-5.732, 4.67, 12.943], [-11.975, 8.833, 12.947], [-6.332, 7.584, 12.952], [-0.108, 3.426, 12.971], [-0.638, 1.742, 14.645], [-10.356, 9.412, 14.685], [-3.435, 2.462, 14.688], [-1.344, 4.583, 14.69], [-7.586, 8.726, 14.709], [-6.899, 5.918, 14.713], [1.478, 3.815, 14.71], [-9.666, 6.588, 14.724], [-4.134, 5.275, 14.728], [-2.042, 7.298, 14.741], [-4.794, 8.005, 14.766], [-8.291, 11.46, 14.76], [1.921, 5.465, 16.114], [-2.947, 4.069, 16.127], [-0.172, 3.374, 16.123], [-9.208, 8.226, 16.129], [0.535, 0.581, 16.128], [-5.735, 4.753, 16.146], [-6.417, 7.542, 16.145], [-0.852, 6.158, 16.146], [-4.329, 9.636, 16.157], [-7.112, 10.324, 16.156], [2.623, 2.665, 16.158], [-3.644, 6.849, 16.182], [-0.634, 1.755, 17.547], [-3.412, 2.45, 17.553], [-1.328, 4.536, 17.554], [-10.375, 9.403, 17.555], [1.45, 3.842, 17.554], [-7.588, 8.707, 17.563], [-9.676, 6.625, 17.564], [-2.022, 7.32, 17.571], [-4.11, 5.227, 17.57], [-8.286, 11.495, 17.565], [-6.892, 5.927, 17.572], [-4.807, 8.017, 17.579], [-5.726, 4.761, 19.004], [-2.943, 4.066, 18.997], [-3.637, 6.848, 19.006], [-0.855, 6.152, 18.996], [1.923, 5.459, 18.989], [0.529, 0.592, 18.99], [-9.208, 8.244, 18.993], [-0.164, 3.371, 18.989], [2.617, 2.676, 18.992], [-7.121, 10.329, 18.996], [-4.336, 9.635, 19.001], [-6.423, 7.546, 19.002], [-2.02, 7.32, 20.436], [-3.414, 2.449, 20.432], [-4.108, 5.232, 20.435], [-1.327, 4.536, 20.431], [1.452, 3.842, 20.428], [-8.29, 11.497, 20.428], [-9.678, 6.628, 20.428], [-0.636, 1.755, 20.425], [-10.377, 9.41, 20.425], [-7.591, 8.715, 20.428], [-4.805, 8.017, 20.433], [-6.891, 5.93, 20.433], [-5.726, 4.764, 21.868], [-2.945, 4.066, 21.869], [-3.638, 6.851, 21.864], [-0.856, 6.154, 21.869], [1.921, 5.458, 21.866], [0.53, 0.588, 21.859], [-9.208, 8.246, 21.855], [-0.163, 3.37, 21.863], [2.617, 2.676, 21.862], [-7.124, 10.334, 21.858], [-4.334, 9.638, 21.858], [-6.424, 7.55, 21.86]]}, "structure_relaxed_in_r2scan": {"lattice_angstrom": [[4.174, 4.174, 0.0], [-12.523, 8.349, 0.0], [-6.189, 3.665, 39.751]], "species": ["W", "W", "W", "W", "W", "W", "W", "W", "W", "W", "W", "W", "C", "C", "C", "C", "C", "C", "C", "C", "C", "C", "C", "C", "W", "W", "W", "W", "W", "W", "W", "W", "W", "W", "W", "W", "P", "P", "P", "P", "P", "P", "P", "In", "In", "In", "In", "In", "P", "P", "P", "P", "P", "In", "In", "In", "In", "In", "P", "P", "P", "P", "P", "In", "In", "In", "In", "In", "P", "P", "P", "P", "P", "In", "In", "In", "In", "In", "P", "P", "P", "P", "P", "In", "In", "In", "In", "In", "P", "P", "P", "P", "P", "In", "In", "In", "In", "In", "P", "P", "P", "P", "P", "In", "In", "In", "In", "In", "P", "P", "P", "P", "P", "In", "In", "In", "In", "In", "In", "In", "In", "P", "P", "P", "P", "P", "P", "P", "W", "W", "W", "W", "W", "W", "W", "W", "W", "W", "W", "W", "C", "C", "C", "C", "C", "C", "C", "C", "C", "C", "C", "C", "W", "W", "W", "W", "W", "W", "W", "W", "W", "W", "W", "W", "C", "C", "C", "C", "C", "C", "C", "C", "C", "C", "C", "C", "W", "W", "W", "W", "W", "W", "W", "W", "W", "W", "W", "W", "C", "C", "C", "C", "C", "C", "C", "C", "C", "C", "C", "C"], "cartesian_positions_angstrom": [[-3.481, 2.994, -16.5], [1.388, 4.38, -16.486], [-4.188, 5.762, -16.501], [-1.396, 5.082, -16.492], [-6.973, 6.453, -16.492], [-7.667, 9.242, -16.489], [-2.101, 7.849, -16.49], [-9.753, 7.151, -16.47], [-0.702, 2.293, -16.486], [-8.362, 12.03, -16.473], [-10.452, 9.935, -16.461], [-4.881, 8.538, -16.48], [-2.327, 1.822, -15.09], [-3.0, 4.615, -15.095], [-5.807, 5.286, -15.083], [-6.485, 8.044, -15.094], [2.527, 3.189, -15.078], [-7.196, 10.87, -15.047], [-0.912, 6.7, -15.039], [-9.288, 8.781, -15.035], [-0.22, 3.926, -15.032], [-4.405, 10.138, -15.014], [-3.708, 7.35, -15.019], [0.458, 1.13, -15.02], [1.403, 4.376, -13.698], [-4.198, 5.686, -13.698], [-7.623, 9.213, -13.693], [-3.409, 3.035, -13.704], [-1.404, 5.128, -13.654], [-6.941, 6.444, -13.693], [-2.105, 7.889, -13.634], [-8.438, 12.018, -13.648], [-0.752, 2.328, -13.643], [-9.734, 7.17, -13.594], [-4.921, 8.482, -13.607], [-10.469, 9.977, -13.612], [-7.271, 10.8, -11.979], [-0.764, 6.874, -11.915], [-9.086, 8.772, -11.899], [-0.184, 4.016, -11.903], [-3.774, 7.141, -11.849], [-4.398, 10.089, -11.86], [0.226, 1.059, -11.859], [-2.214, 2.136, -10.952], [-6.144, 6.313, -10.82], [2.133, 2.094, -10.412], [-2.189, 6.366, -9.885], [-6.074, 10.45, -9.806], [2.087, 4.287, -9.094], [-2.164, 4.025, -8.992], [-6.266, 8.155, -8.858], [-6.232, 4.465, -8.837], [-10.415, 8.488, -8.655], [-0.104, 0.05, -7.399], [-4.166, 8.368, -7.382], [-8.302, 8.367, -7.276], [-0.001, 4.151, -7.536], [-4.158, 4.178, -7.361], [-0.012, 2.136, -5.935], [-8.358, 6.25, -5.879], [-8.345, 10.494, -5.897], [-0.011, 6.217, -5.962], [-4.146, 6.277, -5.907], [-6.262, 10.436, -4.428], [-2.087, 6.262, -4.428], [-6.262, 6.262, -4.428], [2.087, 2.087, -4.428], [-2.087, 2.087, -4.428], [-10.436, 8.349, -2.952], [-6.262, 4.174, -2.952], [-6.262, 8.349, -2.952], [2.087, 4.174, -2.952], [-2.087, 4.174, -2.952], [-4.174, 8.349, -1.476], [0.0, 4.174, -1.476], [-4.174, 4.174, -1.476], [-8.349, 8.349, -1.476], [0.0, 0.0, -1.476], [-8.349, 6.262, 0.0], [0.0, 6.262, 0.0], [-4.174, 6.262, 0.0], [-8.349, 10.436, 0.0], [0.0, 2.087, 0.0], [-2.087, 6.262, 1.476], [2.087, 2.087, 1.476], [-2.087, 2.087, 1.476], [-6.262, 6.262, 1.476], [-6.262, 10.436, 1.476], [-6.262, 4.174, 2.952], [2.087, 4.174, 2.952], [-2.087, 4.174, 2.952], [-6.262, 8.349, 2.952], [-10.436, 8.349, 2.952], [0.0, 4.174, 4.428], [-8.349, 8.349, 4.428], [0.0, 0.0, 4.428], [-4.174, 4.174, 4.428], [-4.174, 8.349, 4.428], [0.022, 6.246, 5.87], [-8.346, 10.442, 5.902], [-0.022, 2.086, 5.935], [-4.127, 6.26, 5.904], [-8.39, 6.259, 5.868], [2.102, 2.104, 7.392], [-6.289, 6.169, 7.284], [-6.262, 10.433, 7.395], [-2.145, 2.048, 7.439], [-2.0, 6.212, 7.41], [-6.287, 8.259, 8.739], [-6.154, 4.163, 8.825], [-2.174, 4.14, 8.905], [2.114, 4.142, 8.971], [-10.498, 8.355, 8.909], [-4.154, 7.851, 10.089], [-0.057, 3.744, 10.296], [-8.343, 8.713, 10.162], [-0.023, 0.887, 10.304], [-4.177, 4.981, 10.403], [-0.782, 6.249, 11.964], [-4.152, 9.675, 12.204], [-7.488, 10.405, 12.196], [1.865, 5.426, 12.924], [-2.962, 4.288, 12.958], [-9.189, 8.224, 12.951], [-5.823, 4.649, 12.97], [-12.001, 8.825, 12.94], [-6.231, 7.669, 12.969], [-0.097, 3.433, 12.982], [-0.662, 1.762, 14.637], [-10.376, 9.426, 14.71], [-3.446, 2.502, 14.708], [-1.323, 4.618, 14.725], [-7.556, 8.773, 14.738], [-6.907, 5.972, 14.742], [1.461, 3.837, 14.737], [-9.653, 6.626, 14.785], [-4.153, 5.317, 14.759], [-2.066, 7.31, 14.798], [-4.75, 8.041, 14.819], [-8.306, 11.469, 14.795], [1.917, 5.491, 16.11], [-2.957, 4.098, 16.116], [-0.175, 3.396, 16.121], [-9.196, 8.252, 16.108], [0.537, 0.594, 16.109], [-5.732, 4.776, 16.138], [-6.401, 7.572, 16.142], [-0.851, 6.183, 16.172], [-4.317, 9.669, 16.181], [-7.097, 10.361, 16.168], [2.618, 2.683, 16.167], [-3.645, 6.869, 16.21], [-0.635, 1.778, 17.545], [-3.417, 2.477, 17.557], [-1.333, 4.564, 17.565], [-10.376, 9.432, 17.564], [1.445, 3.868, 17.562], [-7.586, 8.737, 17.582], [-9.671, 6.65, 17.581], [-2.025, 7.34, 17.596], [-4.11, 5.25, 17.59], [-8.294, 11.514, 17.575], [-6.885, 5.958, 17.59], [-4.801, 8.046, 17.605], [-5.722, 4.782, 19.008], [-2.943, 4.084, 19.001], [-3.634, 6.864, 19.015], [-0.852, 6.168, 18.999], [1.924, 5.477, 18.986], [0.531, 0.613, 18.982], [-9.2, 8.266, 18.991], [-0.162, 3.388, 18.985], [2.619, 2.692, 18.992], [-7.115, 10.349, 18.995], [-4.328, 9.656, 19.008], [-6.419, 7.567, 19.002], [-2.022, 7.341, 20.434], [-3.416, 2.471, 20.424], [-4.11, 5.252, 20.432], [-1.33, 4.558, 20.42], [1.448, 3.866, 20.414], [-8.291, 11.521, 20.416], [-9.676, 6.653, 20.418], [-0.639, 1.777, 20.407], [-10.377, 9.434, 20.41], [-7.589, 8.74, 20.419], [-4.804, 8.04, 20.431], [-6.891, 5.955, 20.429], [-5.725, 4.782, 21.856], [-2.943, 4.081, 21.856], [-3.635, 6.866, 21.852], [-0.852, 6.173, 21.853], [1.922, 5.473, 21.847], [0.536, 0.605, 21.835], [-9.199, 8.267, 21.834], [-0.158, 3.384, 21.842], [2.622, 2.695, 21.844], [-7.116, 10.354, 21.842], [-4.327, 9.656, 21.842], [-6.419, 7.57, 21.85]]}}, {"contact_face": "(10-12)", "contact_strains_percent": [2.0, 1.4], "area_angstrom2": 69.7, "formula": "C35In32P36W40", "electron_barrier_eV": 0.63, "hole_barrier_eV": 0.7, "interface_energy_J_per_m2": 2.33, "k_mesh": [4, 4, 1], "largest_force_eV_per_angstrom": 0.078, "relaxation_settled": true, "thickest_mixed_layer_angstrom": 0.3, "contact_atoms": 75, "contact_atoms_over_3.6_angstrom_from_the_semiconductors": 38, "structure_from_the_learned_potential": {"lattice_angstrom": [[8.349, 0.0, 0.0], [0.0, 8.349, 0.0], [1.044, 2.73, 36.595]], "species": ["C", "C", "C", "C", "W", "W", "W", "W", "C", "C", "C", "C", "W", "W", "W", "W", "C", "C", "C", "P", "W", "W", "W", "W", "P", "P", "P", "In", "In", "In", "In", "P", "P", "P", "P", "In", "In", "In", "In", "P", "P", "P", "P", "In", "In", "In", "In", "P", "P", "P", "P", "In", "In", "In", "In", "P", "P", "P", "P", "In", "In", "In", "In", "P", "P", "P", "P", "In", "In", "In", "In", "P", "P", "P", "P", "In", "In", "In", "In", "P", "P", "P", "P", "In", "In", "In", "In", "P", "P", "P", "P", "W", "W", "W", "W", "C", "C", "C", "C", "W", "W", "W", "W", "C", "C", "C", "C", "W", "W", "W", "W", "C", "C", "C", "C", "W", "W", "W", "W", "C", "C", "C", "C", "W", "W", "W", "W", "C", "C", "C", "C", "W", "W", "W", "W", "C", "C", "C", "C", "W", "W", "W", "W"], "cartesian_positions_angstrom": [[1.092, 1.742, -16.027], [5.272, 5.91, -16.026], [3.151, 7.972, -16.011], [7.338, 3.81, -15.973], [5.254, 7.954, -15.193], [3.142, 1.733, -15.177], [1.077, 3.784, -15.132], [7.323, 5.901, -15.123], [6.808, 1.176, -14.771], [4.706, 3.285, -14.76], [0.561, 7.447, -14.736], [2.627, 5.38, -14.732], [6.707, 3.178, -13.962], [0.57, 1.189, -13.956], [4.735, 5.379, -13.951], [2.62, 7.452, -13.951], [4.179, 0.651, -13.643], [6.274, 6.947, -13.563], [2.136, 2.751, -13.556], [8.247, 4.719, -13.044], [6.247, 0.654, -12.792], [2.311, 4.809, -12.745], [4.18, 2.71, -12.711], [8.315, 7.128, -12.668], [3.904, 0.23, -11.91], [0.066, 0.977, -11.59], [4.432, 4.904, -11.578], [6.555, 6.309, -10.46], [1.749, 6.455, -10.425], [2.2, 2.102, -10.405], [6.116, 2.218, -10.37], [2.037, 4.25, -8.937], [6.38, 4.228, -8.854], [6.175, 0.026, -8.871], [2.109, 0.033, -8.797], [4.187, 4.198, -7.486], [4.18, 8.333, -7.318], [0.054, 4.144, -7.33], [-0.059, 8.363, -7.423], [4.175, 6.222, -5.898], [4.171, 2.129, -5.923], [0.001, 6.275, -5.911], [0.004, 2.058, -5.88], [6.262, 2.087, -4.428], [6.262, 6.262, -4.428], [2.087, 2.087, -4.428], [2.087, 6.262, -4.428], [6.262, 4.174, -2.952], [6.262, 0.0, -2.952], [2.087, 4.174, -2.952], [2.087, 0.0, -2.952], [0.0, 8.349, -1.476], [0.0, 4.174, -1.476], [4.174, 8.349, -1.476], [4.174, 4.174, -1.476], [0.0, 2.087, 0.0], [0.0, 6.262, 0.0], [4.174, 2.087, 0.0], [4.174, 6.262, 0.0], [2.087, 6.262, 1.476], [2.087, 2.087, 1.476], [6.262, 6.262, 1.476], [6.262, 2.087, 1.476], [2.087, 0.0, 2.952], [2.087, 4.174, 2.952], [6.262, 0.0, 2.952], [6.262, 4.174, 2.952], [4.174, 4.174, 4.428], [4.174, 8.349, 4.428], [0.0, 4.174, 4.428], [0.0, 0.0, 4.428], [4.194, 6.262, 5.89], [4.16, 2.086, 5.916], [-0.015, 6.261, 5.916], [0.02, 2.088, 5.89], [6.283, 2.095, 7.353], [6.244, 6.253, 7.427], [2.07, 2.078, 7.427], [2.108, 6.269, 7.353], [6.247, 0.04, 8.838], [2.071, 4.214, 8.839], [6.221, 4.134, 8.891], [2.047, 8.308, 8.891], [4.129, 0.227, 10.402], [8.303, 4.401, 10.403], [4.089, 3.94, 10.492], [8.265, 8.116, 10.493], [5.838, 6.174, 11.662], [1.663, 1.999, 11.662], [6.395, 2.362, 12.039], [2.22, 6.536, 12.04], [3.904, 2.019, 12.746], [8.079, 6.194, 12.747], [5.904, 8.319, 12.826], [1.73, 4.144, 12.827], [5.402, 3.499, 13.294], [1.227, 7.674, 13.296], [7.43, 1.459, 13.321], [3.255, 5.633, 13.321], [5.34, 5.588, 13.957], [1.165, 1.413, 13.957], [3.271, 7.7, 14.039], [7.447, 3.526, 14.038], [2.749, 2.999, 14.388], [6.923, 7.174, 14.388], [4.824, 0.901, 14.447], [0.65, 5.076, 14.448], [4.82, 2.971, 15.265], [0.645, 7.145, 15.268], [6.901, 0.893, 15.283], [2.726, 5.068, 15.284], [2.21, 0.36, 15.672], [6.386, 4.536, 15.669], [4.29, 6.633, 15.676], [0.115, 2.458, 15.675], [6.365, 6.61, 16.473], [4.276, 0.351, 16.495], [0.103, 4.526, 16.495], [2.189, 2.434, 16.472], [1.66, 6.085, 16.921], [7.924, 8.167, 16.917], [3.749, 3.993, 16.911], [5.835, 1.909, 16.914], [3.738, 6.072, 17.728], [1.648, 8.158, 17.734], [5.823, 3.985, 17.721], [7.916, 1.893, 17.727], [7.377, 5.541, 18.136], [5.293, 7.619, 18.133], [1.118, 3.445, 18.133], [3.196, 1.361, 18.135], [1.105, 5.533, 18.965], [7.374, 7.613, 18.964], [3.193, 3.439, 18.952], [5.28, 1.35, 18.953], [4.756, 5.007, 19.362], [2.666, 7.089, 19.387], [6.848, 2.912, 19.359], [0.583, 0.823, 19.385], [6.826, 4.988, 20.186], [4.742, 7.082, 20.195], [0.577, 2.896, 20.192], [2.644, 0.805, 20.212]]}, "structure_relaxed_in_r2scan": {"lattice_angstrom": [[8.349, 0.0, 0.0], [0.0, 8.349, 0.0], [1.023, 2.701, 36.572]], "species": ["C", "C", "C", "C", "W", "W", "W", "W", "C", "C", "C", "C", "W", "W", "W", "W", "C", "C", "C", "P", "W", "W", "W", "W", "P", "P", "P", "In", "In", "In", "In", "P", "P", "P", "P", "In", "In", "In", "In", "P", "P", "P", "P", "In", "In", "In", "In", "P", "P", "P", "P", "In", "In", "In", "In", "P", "P", "P", "P", "In", "In", "In", "In", "P", "P", "P", "P", "In", "In", "In", "In", "P", "P", "P", "P", "In", "In", "In", "In", "P", "P", "P", "P", "In", "In", "In", "In", "P", "P", "P", "P", "W", "W", "W", "W", "C", "C", "C", "C", "W", "W", "W", "W", "C", "C", "C", "C", "W", "W", "W", "W", "C", "C", "C", "C", "W", "W", "W", "W", "C", "C", "C", "C", "W", "W", "W", "W", "C", "C", "C", "C", "W", "W", "W", "W", "C", "C", "C", "C", "W", "W", "W", "W"], "cartesian_positions_angstrom": [[1.101, 1.772, -16.012], [5.284, 5.94, -16.011], [3.164, 8.006, -15.995], [7.352, 3.843, -15.963], [5.262, 7.995, -15.201], [3.157, 1.759, -15.196], [1.092, 3.822, -15.16], [7.333, 5.938, -15.136], [6.828, 1.216, -14.764], [4.721, 3.32, -14.762], [0.576, 7.495, -14.733], [2.651, 5.416, -14.746], [6.736, 3.227, -13.984], [0.574, 1.212, -13.987], [4.736, 5.39, -13.989], [2.633, 7.487, -13.967], [4.182, 0.691, -13.638], [6.253, 6.974, -13.559], [2.153, 2.767, -13.557], [8.268, 4.756, -13.034], [6.24, 0.644, -12.8], [2.327, 4.786, -12.788], [4.179, 2.755, -12.761], [8.272, 7.165, -12.693], [3.903, 0.27, -11.907], [0.037, 1.05, -11.599], [4.412, 4.922, -11.548], [6.595, 6.309, -10.449], [1.748, 6.387, -10.449], [2.144, 2.02, -10.329], [6.145, 2.256, -10.395], [2.027, 4.198, -8.945], [6.385, 4.242, -8.843], [6.151, 0.048, -8.897], [2.101, -0.051, -8.789], [4.19, 4.18, -7.489], [4.188, 8.314, -7.315], [0.046, 4.118, -7.317], [-0.09, 8.348, -7.433], [4.172, 6.205, -5.902], [4.166, 2.117, -5.927], [0.001, 6.263, -5.916], [0.003, 2.034, -5.882], [6.262, 2.087, -4.428], [6.262, 6.262, -4.428], [2.087, 2.087, -4.428], [2.087, 6.262, -4.428], [6.262, 4.174, -2.952], [6.262, 0.0, -2.952], [2.087, 4.174, -2.952], [2.087, 0.0, -2.952], [0.0, 8.349, -1.476], [0.0, 4.174, -1.476], [4.174, 8.349, -1.476], [4.174, 4.174, -1.476], [0.0, 2.087, 0.0], [0.0, 6.262, 0.0], [4.174, 2.087, 0.0], [4.174, 6.262, 0.0], [2.087, 6.262, 1.476], [2.087, 2.087, 1.476], [6.262, 6.262, 1.476], [6.262, 2.087, 1.476], [2.087, 0.0, 2.952], [2.087, 4.174, 2.952], [6.262, 0.0, 2.952], [6.262, 4.174, 2.952], [4.174, 4.174, 4.428], [4.174, 8.349, 4.428], [0.0, 4.174, 4.428], [0.0, 0.0, 4.428], [4.216, 6.262, 5.9], [4.17, 2.088, 5.922], [-0.006, 6.263, 5.922], [0.04, 2.088, 5.9], [6.301, 2.09, 7.348], [6.263, 6.264, 7.443], [2.089, 2.089, 7.44], [2.126, 6.264, 7.346], [6.266, 0.055, 8.877], [2.088, 4.229, 8.874], [6.239, 4.127, 8.888], [2.068, 8.301, 8.885], [4.134, 0.157, 10.407], [8.308, 4.33, 10.408], [4.139, 3.92, 10.475], [8.321, 8.09, 10.474], [5.82, 6.179, 11.651], [1.646, 2.002, 11.651], [6.349, 2.383, 12.076], [2.172, 6.555, 12.075], [3.883, 2.033, 12.755], [8.057, 6.208, 12.755], [5.892, 8.312, 12.84], [1.72, 4.138, 12.838], [5.385, 3.513, 13.304], [1.212, 7.686, 13.306], [7.426, 1.451, 13.299], [3.252, 5.626, 13.3], [5.322, 5.585, 13.963], [1.148, 1.41, 13.964], [3.266, 7.703, 14.062], [7.441, 3.528, 14.063], [2.718, 2.985, 14.379], [6.893, 7.158, 14.38], [4.81, 0.891, 14.448], [0.634, 5.064, 14.448], [4.809, 2.962, 15.264], [0.633, 7.136, 15.267], [6.878, 0.896, 15.276], [2.703, 5.071, 15.276], [2.191, 0.342, 15.657], [6.37, 4.518, 15.658], [4.262, 6.628, 15.654], [0.088, 2.452, 15.656], [6.358, 6.612, 16.467], [4.262, 0.347, 16.487], [0.09, 4.523, 16.486], [2.182, 2.434, 16.466], [1.652, 6.09, 16.902], [7.907, 8.166, 16.898], [3.733, 3.992, 16.891], [5.826, 1.912, 16.897], [3.726, 6.07, 17.71], [1.635, 8.159, 17.715], [5.81, 3.985, 17.707], [7.904, 1.893, 17.712], [7.369, 5.544, 18.117], [5.289, 7.63, 18.115], [1.116, 3.454, 18.117], [3.189, 1.362, 18.121], [1.095, 5.533, 18.944], [7.36, 7.612, 18.943], [3.18, 3.437, 18.927], [5.268, 1.35, 18.929], [4.745, 5.006, 19.346], [2.659, 7.088, 19.358], [6.838, 2.914, 19.34], [0.568, 0.826, 19.368], [6.814, 4.983, 20.157], [4.735, 7.079, 20.158], [0.568, 2.897, 20.162], [2.632, 0.809, 20.181]]}}], "notes_on_the_results": {"notes": ["in cells 1 and 2 the two interfaces together are rich in the semiconductor's anions, as the search could choose among a face's endings and add atoms; a real contact with fewer to draw on could have another barrier", "the search could add or remove atoms at the chemical potentials given, as if from a reservoir, and the interface energy includes what that gained; had the two crystals been their only source, with pure elements left over, the same cells would give 2.57 J/m², or less if those elements reacted in turn"]}, "run_times": ["structure search with the learned potential PET-MAD, 8 runs (143 to 240 atoms): 623 to 1,499 s each on 16 vCPUs (AMD EPYC).", "r²SCAN relaxation in our DFT code, 2 runs (143 to 200 atoms): 186 to 536 s each on 16 vCPUs (AMD EPYC).", "r²SCAN single point in our DFT code (200 atoms): 448 s on 60 vCPUs (Intel Xeon).", "r²SCAN single point in our DFT code (143 atoms): 234 s on 16 vCPUs (AMD EPYC)."]}